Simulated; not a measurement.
{"formula": "Mo3Se4S2", "space_group": "P3m1", "property": "relaxed structure and formation energy", "method": {"name": "r²SCAN+rVV10", "program": "dft", "known_error": "On layered crystals in our tests, it missed measured formation enthalpies by 0.08 eV per atom and volumes by 1.9% on average. Its competing phases and elements may have used any of our builds. Put on one zero, their energies agreed within 0.13 meV per atom in nine of ten, but about one magnetic run in fifty ended in another state."}, "notes": ["A learned potential took the relaxation's first steps, and DFT finished it. No distortion of lower symmetry was looked for, except any that an order of spins or orbitals brings, so the crystal may be unstable against one.", "The hull is built from a list of measured and predicted phases of these elements, in the same method. Most of those were relaxed by a learned potential and then loosely by DFT, which in a few left the potential's cell as it was.", "In our tests the cohesive energies of 22 transition metals missed by 0.4 eV per atom on average, and a compound carries its elements' errors in proportion.", "A label such as Mo1 counts that element's sites, in the structure's order.", "The formation energy is relative to bcc Mo, trigonal Se and orthorhombic S₈."], "caution": "Some of these results are doubtful; see the notes after them.", "values": {"formation_energy_eV_per_atom": -0.814, "energy_above_hull_meV_per_atom": 20, "cohesive_energy_eV_per_atom": 4.7, "band_gap_eV": 0.55, "gap_is_direct": false, "least_direct_gap_eV": 0.72, "density_g_per_cm3": 6.05, "volume_Å3_per_atom": 20.35, "magnetic_order": "none", "dimensions_of_bonding": 2, "is_polar": true, "nearest_neighbours_Å": {"Mo–S": 2.42, "Mo–Se": 2.52}, "neighbours": {"Mo1 and Mo3": "6 Se at 2.52 Å and 6 Mo at 3.26 Å [MoSe₆ trigonal prism]", "Mo2": "6 S at 2.42 Å and 6 Mo at 3.26 Å [MoS₆ trigonal prism]", "Se1, Se2, Se3 and Se4": "3 Mo at 2.52 Å", "S1 and S2": "3 Mo at 2.42 Å"}, "lowest_mixture_of_other_formulas": [{"formula": "MoSe2", "space_group": "R3m", "share_of_atoms": 0.667, "formation_energy_eV_per_atom": -0.754, "structure_is_from": "the Materials Project"}, {"formula": "MoS2", "space_group": "P6_3/mmc", "share_of_atoms": 0.333, "formation_energy_eV_per_atom": -0.991, "structure_is_from": "the Materials Project"}], "energy_above_that_mixture_meV_per_atom": 19}, "structure": {"cell": {"a": 3.258, "c": 19.924}, "sites": [["Mo", "1a", 0, 0, 0], ["Mo", "1a", 0, 0, 0.3496], ["Mo", "1b", "1/3", "2/3", 0.6691], ["Se", "1a", 0, 0, 0.5852], ["Se", "1a", 0, 0, 0.7532], ["Se", "1b", "1/3", "2/3", 0.084], ["Se", "1b", "1/3", "2/3", 0.916], ["S", "1b", "1/3", "2/3", 0.2729], ["S", "1b", "1/3", "2/3", 0.4265]], "relaxed_in": "r²SCAN+rVV10", "before_relaxation": {"source": "a calculated one from the Alexandria database", "space_group": "P3m1", "cell": {"a": 3.277, "c": 22.637}, "sites": [["Mo", "1a", 0, 0, 0], ["Mo", "1a", 0, 0, 0.3458], ["Mo", "1b", "1/3", "2/3", 0.6661], ["Se", "1a", 0, 0, 0.5914], ["Se", "1a", 0, 0, 0.7408], ["Se", "1b", "1/3", "2/3", 0.0747], ["Se", "1b", "1/3", "2/3", 0.9253], ["S", "1b", "1/3", "2/3", 0.2779], ["S", "1b", "1/3", "2/3", 0.4137]]}}, "notes_on_the_results": {"notes": ["With a gap as narrow as this crystal's, r²SCAN+rVV10 can put the wrong valley lowest, as it does in Ge.", "In a separate calculation of its elastic constants at 0 K, a strain lowered the structure's energy, so it came out mechanically unstable. These values are for it undistorted.", "Through their 6 Se, Mo1 and Mo3 each share edges with 6 Mo. Through its 6 S, Mo2 shares edges with 6 Mo.", "The strongest bonds, judged by their lengths, form layers, and the shortest contact between those is Se–S at 3.68 Å.", "The crystal lies 20 meV per atom above another structure of this formula, one from our own calculations in space group Cmcm. That structure has a formation energy of −0.834 eV per atom and 19.8 Å³ per atom, and is listed with 18 atoms in its primitive cell. On its own mesh of k-points, that structure's gap is 0.9 eV in r²SCAN+rVV10 (a full calculation, which looks between those k-points, may find it up to 1 eV narrower, or closed).", "No moments survive from a start with parallel spins.", "The band gap is indirect, from A to K. The least direct gap lies at H.", "At its size, the gap in r²SCAN+rVV10 is typically 20 to 40% too narrow, by our tests, and can be under half the real one."]}, "run_times": {"relaxation_and_ground_state": ["The learned potential PET-MAD, first guess at the structure, which DFT may not use (9 atoms): 12 s on 4 vCPUs (Intel Xeon).", "r²SCAN+rVV10 single point, 2 runs (9 atoms): 17 s (288 k-points) and 18 s (98 k-points, spin-polarised) on 4 vCPUs (AMD EPYC).", "r²SCAN+rVV10 relaxation, 3 runs (9 atoms): from 7 s (144 k-points, 2 steps) to 13 s (144 k-points, 7 steps) on 16 vCPUs (AMD EPYC), summing to 29 s.", "r²SCAN+rVV10 single point with band energies (9 atoms, 144 k-points, bands at 105 k-points): 20 s on 16 vCPUs (AMD EPYC).", "r²SCAN+rVV10 single point with band energies (9 atoms, 144 k-points, bands at 42 k-points): 19 s on 4 vCPUs (AMD EPYC).", "Together these used 17 vCPU-minutes."]}}